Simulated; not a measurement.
{"formula": "KAsF6", "space_group": "R-3m", "property": "point defect", "of": {"defect": "F vacancy"}, "method": {"name": "DD-RSH-CAM supercell at one k-point, with the atoms held where r²SCAN left them after a search in PBEsol, and corrected for its size", "program": "VASP 6.6.1, with our DFT code for the band gap and the permittivities, and pydefect 0.10.1 for the correction", "known_error": "Seven anion vacancies' levels were 0.2 eV from measured ones on average."}, "notes": ["Charges from +1 to −1 were calculated, in a supercell of 64 atoms whose images lie 9.8 Å apart. There, at one mean-value k-point, away from Γ, VASP relaxed five defect structures with PBEsol, and then, with r²SCAN, the best at each charge that the defect held. A relaxation stops, often at its first step in the second functional, once it is predicted to gain under 4 meV more in the first or 8 meV in the second, and that gain is counted. One that runs out of steps may have up to 50 meV left. The size correction (after Kumagai and Oba) uses a static permittivity of 4.6 to 5.3 by axis.", "In our tests on seven alkali halides, DD-RSH-CAM's gap was within 0.45 eV of the measured one in five, and 0.8 and 1.3 eV too wide in the two fluorides. So this gap may be too wide, and levels may lie nearer one edge or both than is given.", "The remaining notes are on the crystal's structure and ground state.", "A measured crystal that otherwise matches it is reported with a distortion to a lower symmetry, which the calculated one lacks.", "The gap of a halide in r²SCAN is typically 25 to 35% too narrow, by our tests."], "caution": "Some of these results are doubtful; see the notes after them.", "values": {"host_band_gap_eV": 13.22, "stable_charges": [1, 0, -1], "transition_levels": [{"charges": "+1/0", "above_valence_band_eV": 8.1, "below_conduction_band_eV": 5.12}, {"charges": "0/-1", "above_valence_band_eV": 9.36, "below_conduction_band_eV": 3.86}]}, "structure": {"cell": {"a": 7.376, "c": 7.153}, "sites": [["K", "3a", 0, 0, 0], ["As", "3b", 0, 0, 0.5], ["F", "18h", 0.1104, 0.8896, 0.6424]], "relaxed_in": "r²SCAN", "starting_structure": "a calculated one from the Materials Project"}, "ground_state": {"method": "r²SCAN", "program": "our DFT code", "energy_above_hull_meV_per_atom": 0, "magnetic_order": "none"}, "notes_on_the_results": {"notes": ["VASP then ran DD-RSH-CAM on three of the defect's structures and on the perfect cell, with the atoms held. Those are the states that were stable in r²SCAN or might become so, and the hybrid hasn't tested any other charge. The valence-band top is the perfect cell's highest level, moved by r²SCAN's step from its k-point to the true top, and the gap of 13.2 eV is DD-RSH-CAM's by our DFT code. DD-RSH-CAM's share of exact exchange falls from 100% at short range to 51% at long range, which is the inverse of the crystal's electronic permittivity, and is half way between at 0.3 Å.", "As the Fermi level rises through the gap, the defect's charge goes from +1 to 0, then −1. (+1/0) lies 8.10 eV above the valence-band top and 5.12 eV below the conduction-band bottom. (0/−1) lies 9.36 eV above the valence-band top and 3.86 eV below the conduction-band bottom.", "Counting from the valence-band top, the study from r²SCAN's energies, in HSE06's gap of 8.0 eV, has (+1/0) at 4.18 eV; (0/−1) at 5.52 eV. That puts (+1/0) 3.78 eV and (0/−1) 2.44 eV below HSE06's conduction-band bottom.", "At a charge of +1, its nearest As (at first 1.74 Å away) moves about 0.2 Å outwards. At a charge of 0, with one unpaired electron and 99% of the atoms' spin on one As and four F, its nearest As (at first 1.74 Å away) moves by under 0.05 Å on average. At a charge of −1, its nearest As (at first 1.74 Å away) moves about 0.25 Å inwards.", "At a charge of −1, DD-RSH-CAM leaves a force of 2.3 eV/Å, net of any in the perfect cell, on an atom, so that state might gain up to some tenths of an eV by relaxing.", "Another form of this crystal is 2 meV per atom lower, so this one may be unstable to a distortion that this supercell can't hold."]}, "run_times": {"this_property": ["Our DFT code, r²SCAN DFPT permittivity and Born charges with their ground state (8 atoms, 100 k-points, further k-points of its own for the field's response): 12 s on 4 vCPUs (Intel Xeon).", "Our DFT code, RPA@r²SCAN dielectric matrix at one q-point with its ground state (8 atoms, 2×2×2 k-mesh, 1,008 empty bands, 150 eV screening cutoff): 16 s on 16 vCPUs (Intel Xeon).", "Our DFT code, DD-RSH-CAM single point (8 atoms, 54 k-points): 8 s on 16 vCPUs (AMD EPYC).", "Our DFT code, r²SCAN single point (8 atoms, 100 k-points): 7 s on 4 vCPUs (AMD EPYC).", "Our DFT code, HSE06 single point (8 atoms, 54 k-points): 8 s on 16 vCPUs (AMD EPYC).", "Our DFT code, r²SCAN single point with band energies (8 atoms, 160 k-points, bands at 4 k-points): 10 s on 4 vCPUs (AMD EPYC).", "Our DFT code, r²SCAN DFPT Γ-point phonons, permittivity and Born charges with their ground state (8 atoms, 100 k-points, further k-points of its own for the field's response): 16 s on 16 vCPUs (AMD EPYC).", "pydefect, finite-size charge corrections, 6 runs: 2 s each on 4 vCPUs, summing to 12 s.", "Its runs, timed or not, include those on the perfect crystal, and the semilocal search for the defect's structures."]}}